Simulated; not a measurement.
{"series": "HfO2 with n Si on cation sites, in a cell of 32 formula units, with the dopants filling adjacent cation planes in turn, normal to the polar phase's c axis, stress-free", "what_changes": "the number n", "about": "These values are gathered from the members' own records, and the series may have further members that aren't given here. A pair of members is compared in the methods that have both. The methods disagree on it if two put it in opposite orders, each by more than any stated margin, and it's otherwise too close to tell if one is within that margin. Signs are counted likewise. A percentage is null where the mean size is within the margin. Agreement between methods doesn't show that they're right.", "quantities": [{"quantity": "the monoclinic (P2₁/c) phase's energy over the polar phase's, in meV per formula unit", "methods_and_checks": ["DFT, from structures that the learned potential PET-MAD proposed. Each semilocal functional has its own relaxations, and any other method is a single point on those of r²SCAN+rVV10. The nearest checks against measurements follow, for r²SCAN+rVV10. The tetragonal phase's energy over the monoclinic's at 0 K, against the heats of that change in hot HfO2 and ZrO2: 28% too high on 2 values (mark 30%); the change is 98% off. This missed our marks. Whether the dopants with which one lab found a high remanent polarisation (Y, La, Sr, Ba, Nd, Sm and Er) favour polar over monoclinic HfO2, at 6.25%, more than those with a low one (Al, Ga, In, Mg, Co and Ni): 42 of 42 pairs go the right way. This met our marks. The order within either group wasn't tested. Which way HfO2's phases move with more Y, Sr, Ba, Mg or Ce, against experiment: 5 of 6 go the right way. This met our marks. The wrong one is Mg's."], "members": [{"member": "n = 0 (Hf32O64)", "r²SCAN+rVV10": -44.2, "r²SCAN": -61.7, "PBEsol": -60.8, "LDA": -49.6, "HSE06": -69.3, "RPA@r²SCAN": -45.1}, {"member": "n = 2 (Hf30Si2O64)", "r²SCAN": -42.2, "PBEsol": -46.8, "HSE06": -49.7}, {"member": "n = 4 (Hf28Si4O64)", "note": "No value, as the polar phase relaxed to a structure nearer to the tetragonal phase."}]}, {"quantity": "the tetragonal (P4₂/nmc) phase's energy over the polar phase's, in meV per formula unit", "methods_and_checks": ["DFT, from structures that the learned potential PET-MAD proposed. Each semilocal functional has its own relaxations, and any other method is a single point on those of r²SCAN+rVV10. The nearest checks against measurements follow, for r²SCAN+rVV10. The tetragonal phase's energy over the monoclinic's at 0 K, against the heats of that change in hot HfO2 and ZrO2: 28% too high on 2 values (mark 30%); the change is 98% off. This missed our marks. Whether the dopants with which one lab found a high remanent polarisation (Y, La, Sr, Ba, Nd, Sm and Er) favour polar over monoclinic HfO2, at 6.25%, more than those with a low one (Al, Ga, In, Mg, Co and Ni): 42 of 42 pairs go the right way. This met our marks. The order within either group wasn't tested. Which way HfO2's phases move with more Y, Sr, Ba, Mg or Ce, against experiment: 5 of 6 go the right way. This met our marks. The wrong one is Mg's."], "members": [{"member": "n = 0 (Hf32O64)", "r²SCAN+rVV10": 81.3, "r²SCAN": 82.7, "PBEsol": 75.3, "LDA": 68.3, "HSE06": 77.2, "RPA@r²SCAN": 74.4}, {"member": "n = 2 (Hf30Si2O64)", "note": "Its own record lists a doubt. The cell that is listed as tetragonal is so only on average. It has distorted with the cell's own period, and only 60% of the Hf and Zr that could have eight bonds keep them. An undistorted tetragonal phase would lie higher.", "r²SCAN": -12.0, "PBEsol": -9.1, "HSE06": -13.9}, {"member": "n = 4 (Hf28Si4O64)", "note": "No value, as the polar phase relaxed to a structure nearer to the tetragonal phase."}]}, {"quantity": "the polar phase's gap, in eV", "methods_and_checks": ["DFT, from structures that the learned potential PET-MAD proposed. Each semilocal functional has its own relaxations, and any other method is a single point on those of r²SCAN+rVV10. The gap counts a defect's level. The nearest checks against measurements follow. The HSE06 gap, against a film of Hf0.5Zr0.5O2: 6% too high on 1 value (mark 10%). This met our marks."], "members": [{"member": "n = 0 (Hf32O64)", "r²SCAN+rVV10": 4.98, "r²SCAN": 4.98, "PBEsol": 4.38, "LDA": 4.37, "HSE06": 6.14, "G₀W₀@r²SCAN": 6.47}, {"member": "n = 2 (Hf30Si2O64)", "r²SCAN+rVV10": 4.89, "r²SCAN": 4.91, "PBEsol": 4.32, "LDA": 4.28, "HSE06": 6.06}, {"member": "n = 4 (Hf28Si4O64)", "note": "No value, as the polar phase relaxed to a structure nearer to the tetragonal phase."}], "agreement": {"margin": 0.03, "all methods": {"on_each_member's_sign": {"agree": 2, "disagree": 0}, "on_each_pair's_order": {"agree": 1, "disagree": 0}}, "r²SCAN against r²SCAN+rVV10": {"on_each_member's_sign": {"agree": 2, "disagree": 0}, "on_each_pair's_order": {"agree": 1, "disagree": 0}, "mean_difference": 0.01, "mean_absolute_difference_as_percent_of_the_mean_size": 0.2, "mean_absolute_difference_in_changes_between_members_as_percent_of_their_mean_size": 22.2}, "PBEsol against r²SCAN+rVV10": {"on_each_member's_sign": {"agree": 2, "disagree": 0}, "on_each_pair's_order": {"agree": 1, "disagree": 0}, "mean_difference": -0.585, "mean_absolute_difference_as_percent_of_the_mean_size": 11.9, "mean_absolute_difference_in_changes_between_members_as_percent_of_their_mean_size": 33.3}, "LDA against r²SCAN+rVV10": {"on_each_member's_sign": {"agree": 2, "disagree": 0}, "on_each_pair's_order": {"agree": 1, "disagree": 0}, "mean_difference": -0.61, "mean_absolute_difference_as_percent_of_the_mean_size": 12.4, "mean_absolute_difference_in_changes_between_members_as_percent_of_their_mean_size": 0.0}, "HSE06 against r²SCAN+rVV10": {"on_each_member's_sign": {"agree": 2, "disagree": 0}, "on_each_pair's_order": {"agree": 1, "disagree": 0}, "mean_difference": 1.16, "mean_absolute_difference_as_percent_of_the_mean_size": 23.6, "mean_absolute_difference_in_changes_between_members_as_percent_of_their_mean_size": 11.1}}}, {"quantity": "the barrier to uniform reversal by the tetragonal structure, in meV per formula unit", "methods_and_checks": ["DFT, from structures that the learned potential PET-MAD proposed. Each semilocal functional has its own relaxations, and any other method is a single point on those of r²SCAN+rVV10. A barrier is its top over the starting state, so it leaves out the larger climb from any lower structure on the way. Barriers have no measured values. The nearest checks against measurements follow, for r²SCAN+rVV10. The steepest slope of a uniform reversal's energy against its polarisation, on the route where it's least, against the coercive fields along c of (111) HfO2 films with Ce, Y or Zr: 7.7 times as large on 5 values (mark 50%). This missed our marks. Films switch by nuclei and moving walls."], "members": [{"member": "n = 0 (Hf32O64)", "r²SCAN+rVV10": 85.6, "r²SCAN": 84.6, "PBEsol": 79.8, "LDA": 78.9, "HSE06": 80.2, "RPA@r²SCAN": 83.9}, {"member": "n = 2 (Hf30Si2O64)", "r²SCAN+rVV10": 21.5, "r²SCAN": 22.0, "PBEsol": 24.6, "LDA": 23.8, "HSE06": 21.6}, {"member": "n = 4 (Hf28Si4O64)", "note": "No value, as the polar phase relaxed to a structure nearer to the tetragonal phase."}], "agreement": {"margin": 2.0, "all methods": {"on_each_member's_sign": {"agree": 2, "disagree": 0}, "on_each_pair's_order": {"agree": 1, "disagree": 0}}, "r²SCAN against r²SCAN+rVV10": {"on_each_member's_sign": {"agree": 2, "disagree": 0}, "on_each_pair's_order": {"agree": 1, "disagree": 0}, "mean_difference": -0.25, "mean_absolute_difference_as_percent_of_the_mean_size": 1.4, "mean_absolute_difference_in_changes_between_members_as_percent_of_their_mean_size": 2.3}, "PBEsol against r²SCAN+rVV10": {"on_each_member's_sign": {"agree": 2, "disagree": 0}, "on_each_pair's_order": {"agree": 1, "disagree": 0}, "mean_difference": -1.35, "mean_absolute_difference_as_percent_of_the_mean_size": 8.3, "mean_absolute_difference_in_changes_between_members_as_percent_of_their_mean_size": 13.9}, "LDA against r²SCAN+rVV10": {"on_each_member's_sign": {"agree": 2, "disagree": 0}, "on_each_pair's_order": {"agree": 1, "disagree": 0}, "mean_difference": -2.2, "mean_absolute_difference_as_percent_of_the_mean_size": 8.4, "mean_absolute_difference_in_changes_between_members_as_percent_of_their_mean_size": 14.0}, "HSE06 against r²SCAN+rVV10": {"on_each_member's_sign": {"agree": 2, "disagree": 0}, "on_each_pair's_order": {"agree": 1, "disagree": 0}, "mean_difference": -2.65, "mean_absolute_difference_as_percent_of_the_mean_size": 5.1, "mean_absolute_difference_in_changes_between_members_as_percent_of_their_mean_size": 8.6}}}, {"quantity": "the barrier to uniform reversal across the cation planes, in meV per formula unit", "methods_and_checks": ["DFT, from structures that the learned potential PET-MAD proposed. Each semilocal functional has its own relaxations, and any other method is a single point on those of r²SCAN+rVV10. A barrier is its top over the starting state, so it leaves out the larger climb from any lower structure on the way. Barriers have no measured values. The nearest checks against measurements follow, for r²SCAN+rVV10. The steepest slope of a uniform reversal's energy against its polarisation, on the route where it's least, against the coercive fields along c of (111) HfO2 films with Ce, Y or Zr: 7.7 times as large on 5 values (mark 50%). This missed our marks. Films switch by nuclei and moving walls."], "members": [{"member": "n = 0 (Hf32O64)", "r²SCAN+rVV10": 167.7, "r²SCAN": 182.0, "PBEsol": 170.5, "LDA": 166.2, "HSE06": 200.1, "RPA@r²SCAN": 180.2}, {"member": "n = 2 (Hf30Si2O64)", "r²SCAN+rVV10": 203.7, "r²SCAN": 219.9, "PBEsol": 200.1, "LDA": 193.0, "HSE06": 239.3}, {"member": "n = 4 (Hf28Si4O64)", "note": "No value, as the polar phase relaxed to a structure nearer to the tetragonal phase."}], "agreement": {"margin": 2.0, "all methods": {"on_each_member's_sign": {"agree": 2, "disagree": 0}, "on_each_pair's_order": {"agree": 1, "disagree": 0}}, "r²SCAN against r²SCAN+rVV10": {"on_each_member's_sign": {"agree": 2, "disagree": 0}, "on_each_pair's_order": {"agree": 1, "disagree": 0}, "mean_difference": 15.3, "mean_absolute_difference_as_percent_of_the_mean_size": 8.2, "mean_absolute_difference_in_changes_between_members_as_percent_of_their_mean_size": 5.3}, "PBEsol against r²SCAN+rVV10": {"on_each_member's_sign": {"agree": 2, "disagree": 0}, "on_each_pair's_order": {"agree": 1, "disagree": 0}, "mean_difference": -0.4, "mean_absolute_difference_as_percent_of_the_mean_size": 1.7, "mean_absolute_difference_in_changes_between_members_as_percent_of_their_mean_size": 17.8}, "LDA against r²SCAN+rVV10": {"on_each_member's_sign": {"agree": 2, "disagree": 0}, "on_each_pair's_order": {"agree": 1, "disagree": 0}, "mean_difference": -6.1, "mean_absolute_difference_as_percent_of_the_mean_size": 3.3, "mean_absolute_difference_in_changes_between_members_as_percent_of_their_mean_size": 25.6}, "HSE06 against r²SCAN+rVV10": {"on_each_member's_sign": {"agree": 2, "disagree": 0}, "on_each_pair's_order": {"agree": 1, "disagree": 0}, "mean_difference": 34.0, "mean_absolute_difference_as_percent_of_the_mean_size": 18.3, "mean_absolute_difference_in_changes_between_members_as_percent_of_their_mean_size": 8.9}}}, {"quantity": "the barrier on the lowest free path found, in meV per formula unit", "methods_and_checks": ["DFT, from structures that the learned potential PET-MAD proposed. Each semilocal functional has its own relaxations, and any other method is a single point on those of r²SCAN+rVV10. A barrier is its top over the starting state, so it leaves out the larger climb from any lower structure on the way. On a free path the rows of atoms needn't reverse in step, so its barrier depends on the cell's size. The main method is r²SCAN+rVV10. The other methods have only the saddle that is highest in the main one. Barriers have no measured values. The nearest checks against measurements follow, for r²SCAN+rVV10. The steepest slope of a uniform reversal's energy against its polarisation, on the route where it's least, against the coercive fields along c of (111) HfO2 films with Ce, Y or Zr: 7.7 times as large on 5 values (mark 50%). This missed our marks. Films switch by nuclei and moving walls."], "members": [{"member": "n = 0 (Hf32O64)", "r²SCAN+rVV10": 60.9, "r²SCAN": 65.4, "PBEsol": 60.0, "LDA": 59.7}, {"member": "n = 2 (Hf30Si2O64)", "r²SCAN+rVV10": 16.1, "r²SCAN": 18.1, "PBEsol": 13.2, "LDA": 11.5, "HSE06": 19.5}, {"member": "n = 4 (Hf28Si4O64)", "note": "No value, as the polar phase relaxed to a structure nearer to the tetragonal phase."}]}, {"quantity": "the polarisation that reverses by the tetragonal structure, in μC/cm²", "methods_and_checks": ["DFT, from structures that the learned potential PET-MAD proposed. Each semilocal functional has its own relaxations, and any other method is a single point on those of r²SCAN+rVV10. The nearest checks against measurements follow, for r²SCAN+rVV10. The polarisation by the tetragonal route, against spontaneous ones inferred from Y-doped HfO2 films: 12% off on 3 values (mark 20%). This met our marks. That polarisation, against √3 times the remanent one of (111) HfO2 films with Ce, Y or Zr: 2.1 times as large on 5 values (mark 20%); the changes are 46% off; 2 of 2 go the right way. This missed our marks. A remanent value counts only the part of a film that is polar and switches."], "members": [{"member": "n = 0 (Hf32O64)", "r²SCAN+rVV10": 53.9, "r²SCAN": 52.2, "PBEsol": 54.4, "LDA": 56.9}, {"member": "n = 2 (Hf30Si2O64)", "r²SCAN+rVV10": 45.5, "r²SCAN": 43.3, "PBEsol": 46.2, "LDA": 49.1}, {"member": "n = 4 (Hf28Si4O64)", "note": "No value, as the polar phase relaxed to a structure nearer to the tetragonal phase."}], "agreement": {"margin": 0.3, "all methods": {"on_each_member's_sign": {"agree": 2, "disagree": 0}, "on_each_pair's_order": {"agree": 1, "disagree": 0}}, "r²SCAN against r²SCAN+rVV10": {"on_each_member's_sign": {"agree": 2, "disagree": 0}, "on_each_pair's_order": {"agree": 1, "disagree": 0}, "mean_difference": -1.95, "mean_absolute_difference_as_percent_of_the_mean_size": 3.9, "mean_absolute_difference_in_changes_between_members_as_percent_of_their_mean_size": 6.0}, "PBEsol against r²SCAN+rVV10": {"on_each_member's_sign": {"agree": 2, "disagree": 0}, "on_each_pair's_order": {"agree": 1, "disagree": 0}, "mean_difference": 0.6, "mean_absolute_difference_as_percent_of_the_mean_size": 1.2, "mean_absolute_difference_in_changes_between_members_as_percent_of_their_mean_size": 2.4}, "LDA against r²SCAN+rVV10": {"on_each_member's_sign": {"agree": 2, "disagree": 0}, "on_each_pair's_order": {"agree": 1, "disagree": 0}, "mean_difference": 3.3, "mean_absolute_difference_as_percent_of_the_mean_size": 6.6, "mean_absolute_difference_in_changes_between_members_as_percent_of_their_mean_size": 7.1}}}, {"quantity": "the polarisation that reverses across the cation planes, in μC/cm²", "methods_and_checks": ["DFT, from structures that the learned potential PET-MAD proposed. Each semilocal functional has its own relaxations, and any other method is a single point on those of r²SCAN+rVV10. The nearest checks against measurements follow, for r²SCAN+rVV10. The polarisation by the tetragonal route, against spontaneous ones inferred from Y-doped HfO2 films: 12% off on 3 values (mark 20%). This met our marks. That polarisation, against √3 times the remanent one of (111) HfO2 films with Ce, Y or Zr: 2.1 times as large on 5 values (mark 20%); the changes are 46% off; 2 of 2 go the right way. This missed our marks. A remanent value counts only the part of a film that is polar and switches."], "members": [{"member": "n = 0 (Hf32O64)", "r²SCAN+rVV10": 68.2, "r²SCAN": 69.3, "PBEsol": 67.7, "LDA": 67.4}, {"member": "n = 2 (Hf30Si2O64)", "r²SCAN+rVV10": 76.2, "r²SCAN": 77.7, "PBEsol": 75.6, "LDA": 75.0}, {"member": "n = 4 (Hf28Si4O64)", "note": "No value, as the polar phase relaxed to a structure nearer to the tetragonal phase."}], "agreement": {"margin": 0.3, "all methods": {"on_each_member's_sign": {"agree": 2, "disagree": 0}, "on_each_pair's_order": {"agree": 1, "disagree": 0}}, "r²SCAN against r²SCAN+rVV10": {"on_each_member's_sign": {"agree": 2, "disagree": 0}, "on_each_pair's_order": {"agree": 1, "disagree": 0}, "mean_difference": 1.3, "mean_absolute_difference_as_percent_of_the_mean_size": 1.8, "mean_absolute_difference_in_changes_between_members_as_percent_of_their_mean_size": 5.0}, "PBEsol against r²SCAN+rVV10": {"on_each_member's_sign": {"agree": 2, "disagree": 0}, "on_each_pair's_order": {"agree": 1, "disagree": 0}, "mean_difference": -0.55, "mean_absolute_difference_as_percent_of_the_mean_size": 0.8, "mean_absolute_difference_in_changes_between_members_as_percent_of_their_mean_size": 1.3}, "LDA against r²SCAN+rVV10": {"on_each_member's_sign": {"agree": 2, "disagree": 0}, "on_each_pair's_order": {"agree": 1, "disagree": 0}, "mean_difference": -1.0, "mean_absolute_difference_as_percent_of_the_mean_size": 1.4, "mean_absolute_difference_in_changes_between_members_as_percent_of_their_mean_size": 5.0}}}]}